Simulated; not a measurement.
{"formula": "K2PaTe3", "space_group": "C2/m", "property": "Bader charges", "method": {"name": "r²SCAN+rVV10, with Bader's analysis of the density", "program": "our DFT code", "known_error": "In our tests on over 100 crystals, our DFT code's and VASP's mean charges of an element differed by 0.01 e in the median, and by about 0.3 e at most, in perchlorates, where our DFT code's match a calculation with all the electrons."}, "notes": ["A Bader charge is not an oxidation state: in a salt it's usually smaller, and in an alloy it also counts how the atoms share the space.", "Our own script averages the atoms' charges, and gives any maximum of the density on a bond between two like atoms of a non-metal or metalloid to those atoms.", "The values leave out spin–orbit coupling.", "The remaining notes are on the crystal's structure and ground state.", "Few compounds of Pa have been made, so a missing competing phase is likelier than usual.", "A partly filled 5f shell has several states in r²SCAN, and a calculation can end in one that is up to 0.1 eV per atom above the lowest, with another gap and another ranking of the magnetic orders.", "With moments on an open 5f shell, the gap in r²SCAN+rVV10 was typically one to two thirds of HSE06's in our tests, both without spin–orbit coupling, which may narrow them.", "With spin–orbit coupling a gap in r²SCAN+rVV10 is usually too narrow, so it needn't be nearer the real one than the gap without.", "r²SCAN+rVV10 can choose the wrong magnetic order, or give one to a crystal that really has none."], "caution": "The crystal's structure or ground state is in some doubt; see the notes after the results.", "structure": {"cell": {"a": 8.078, "b": 13.987, "c": 8.471, "beta": 108.64}, "sites": [["K", "2a", 0, 0, 0], ["K", "2d", 0, 0.5, 0.5], ["K", "4g", 0, 0.3452, 0], ["Pa", "4h", 0, 0.1682, 0.5], ["Te", "4i", 0.2088, 0, 0.7144], ["Te", "8j", 0.2435, 0.1823, 0.2806]], "relaxed_in": "r²SCAN+rVV10", "starting_structure": "a calculated one from the Alexandria database"}, "values": {"mean_charges_e": {"K": 0.79, "Pa": 1.94, "Te": -1.18}, "mean_basin_volumes_Å3": {"K": 22.4, "Pa": 23.9, "Te": 52.6}}, "ground_state": {"method": "r²SCAN+rVV10", "program": "our DFT code", "energy_above_hull_meV_per_atom": 0, "magnetic_order": "antiferromagnetic"}, "notes_on_the_results": {"notes": ["The remaining notes are on the crystal's structure and ground state.", "The ground state's moments on protactinium are the spins alone, without the orbital moments that spin–orbit coupling brings. The real moments on protactinium, and their order, may be quite different, or they may vanish.", "The ground state's band edges weren't searched for again with spin–orbit coupling, so its gap with that may be too wide."]}, "run_times": {"this_property": ["Our DFT code, r²SCAN+rVV10 single point with Bader charges (24 atoms, 50 k-points, spin-polarised): 2.7 min on 16 vCPUs (Intel Xeon)."]}}